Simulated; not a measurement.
{"formula": "SrRhCu2Ga4", "space_group": "R-3m", "property": "orbital make-up of the electronic states", "method": {"name": "r²SCAN, with Löwdin's projections of the states", "program": "our DFT code", "known_error": "In our tests on 61 crystals, our DFT code and VASP agreed within 0.05 eV on a centre and 1 point on a share nine times in ten, but another choice of orbitals often changes a share by 10 to 60% of itself, and typically moves a centre by 0.1 eV, or by 0.3 for an early metal's d and 0.7 for a metal's p."}, "notes": ["Our DFT code projects the states on free atoms' orbitals, made orthogonal by Löwdin's method, and our own script averages over energy, so counts and shares are approximate.", "A shell's centre is the mean energy of the middle 80% of its filled states, over all its element's atoms, and its marks are the means around their 10% and 90% points. Its count includes its share of the bonds, so a formally empty shell has one too.", "Energies are from the Fermi level, and states are counted down to −12 eV, or −17 for Ga 4s and Ga 4p. A shell may have gaps between its marks, so its centre is a mean and needn't be a level. Weight in a distant band can pull a mark far out, and the centre too.", "Densities of states are of both spins, and are converged to about 5%, except beside narrow peaks and in dips. Those at the Fermi level are averaged over about 0.1 eV, so beside a steep edge they take in its tail.", "The rest of the states lies in shells that aren't named, such as most elements' outer s, or in no orbital, as between the atoms. Most metals' empty p shells aren't projected on, so their neighbours' counts and shares take in part of that weight.", "The empty d shell of Sr is projected on for the shares, and not for the counts.", "The d shell of Sr is wide enough to take in part of the neighbours' states, so its weight at the Fermi level can be too high."], "structure": {"cell": {"a": 4.147, "c": 28.623}, "sites": [["Sr", "3a", 0, 0, 0], ["Rh", "3b", 0, 0, 0.5], ["Cu", "6c", 0, 0, 0.2274], ["Ga", "6c", 0, 0, 0.132], ["Ga", "6c", 0, 0, 0.4084]], "relaxed_in": "r²SCAN", "starting_structure": "a calculated one from the Alexandria database"}, "values": {"filled_shells": {"Rh 4d": {"electrons_per_atom": 8.5, "centre_eV": -2.85, "lower_mark_eV": -5.5, "upper_mark_eV": -1.0}, "Cu 3d": {"electrons_per_atom": 9.7, "centre_eV": -3.54, "lower_mark_eV": -4.5, "upper_mark_eV": -2.5}, "Ga 4s": {"electrons_per_atom": 1.2, "centre_eV": -6.5, "lower_mark_eV": -9.6, "upper_mark_eV": -1.6}, "Ga 4p": {"electrons_per_atom": 2.4, "centre_eV": -3.37, "lower_mark_eV": -7.9, "upper_mark_eV": -0.6}}, "states_at_the_fermi_level_per_eV_per_atom": 0.32, "mean_states_per_eV_per_atom_in_ranges_from_the_fermi_level": {"−1.5 to 0 eV": 0.45, "−0.3 to 0 eV": 0.34, "0 to 0.3 eV": 0.33, "0 to 1.5 eV": 0.3}, "shares_at_the_fermi_level_percent": {"Ga 4p": 47, "Rh 4d": 20, "Sr 4d": 10, "Cu 3d": 9, "Ga 4s": 7, "the rest": 7}, "states_at_the_fermi_level_per_eV_per_atom_of_its_element": {"Sr 4d": 0.26, "Rh 4d": 0.51, "Cu 3d": 0.11, "Ga 4s": 0.043, "Ga 4p": 0.3}}, "ground_state": {"method": "r²SCAN", "program": "our DFT code", "energy_above_hull_meV_per_atom": 83, "magnetic_order": "none"}, "notes_on_the_results": {"notes": ["Within 1.5 eV of the Fermi level the density of states, per eV and atom and averaged over about 0.1 eV, is highest (0.59) at −0.80 eV. Within 1.5 eV of the Fermi level it is lowest (0.22) at the upper end of that range."]}, "run_times": {"this_property": ["Our DFT code, r²SCAN single point with density of states, 2 runs (8 atoms, 10×10×10 k-mesh, 18×18×18 k-mesh for the density of states): 62 to 78 s each on 16 vCPUs (Intel Xeon).", "Of these, the runs added for the analysis of the shells (methods run: r²SCAN) used 17 vCPU-minutes.", "Of these, the runs added for the analysis of the Fermi level (methods run: r²SCAN) used 21 vCPU-minutes.", "A calculation may also rest on runs that weren't added for it."]}}